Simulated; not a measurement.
{"formula": "Tl3TiCl6", "space_group": "P2_1/c", "property": "magnetic ordering temperature, exchange couplings and magnons", "method": {"name": "r²SCAN+U+rVV10 (U = 1.4 eV on Ti) fit to collinear orders' energies, with a classical Monte Carlo", "program": "The DFT code and UppASD 6.0.2", "known_error": "On oxides and fluorides with a U it was mostly too low, and came within a quarter of the measured ordering temperature for 7 of 9 in our first test but only 1 of 11 in a second, where it gave 0.1 to 2 times the measured one, and it was far too high for a ferromagnetic iodide."}, "notes": ["These values belong to the calculated collinear order, which may well not be the real one, and another order would have others.", "The couplings are from the energies of collinear orders, with the relaxed crystal held. 13 runs were made, in cells of up to 40 atoms. The k-meshes have 12 to 24 points.", "The Curie–Weiss temperature is much rougher than an ordering temperature, and can have the wrong sign where couplings compete.", "A coupling's neighbours are the number of such pairs that an atom of its first site has, on average.", "With the same couplings, quantum spins S would have mean-field and Curie–Weiss temperatures (S + 1)/S times as large as these classical ones.", "With a U the couplings and magnons may still be too strong. Classical spins order too low, which can hide that in the temperature.", "The values leave out spin–orbit coupling.", "The remaining notes are on the crystal's structure and ground state.", "In our tests on five chlorides and bromides, the gap in r²SCAN with a U was up to 1.5 eV too narrow.", "r²SCAN+U+rVV10 can choose the wrong magnetic order, or give one to a crystal that really has none.", "A U can give moments to a compound with one d electron that really has none, as it does the metal SrVO₃, and VO₂, whose ions really pair."], "caution": "The crystal's structure or ground state is in some doubt; see the notes after the results.", "values": {"curie_temperature_K": 1.1, "mean_field_temperature_K": 1.5, "curie_weiss_temperature_K": 1.5, "model_keeps_the_order": true, "magnon_bandwidth_meV": 1.3, "spin_wave_stiffness_meV_Å2": 6.0, "exchange_stiffness_pJ_per_m": 0.01, "mean_spins_with_what_they_induce_μB": {"Ti": 1.0}, "chief_couplings": [{"pair": "Ti–Ti", "distance_Å": 7.15, "neighbours": 4, "J_meV": 0.06}, {"pair": "Ti–Ti", "distance_Å": 7.63, "neighbours": 4, "J_meV": 0.02}, {"pair": "Ti–Ti", "distance_Å": 8.07, "neighbours": 2, "J_meV": 0.03}]}, "structure": {"cell": {"a": 6.846, "b": 8.075, "c": 11.793, "beta": 119.5}, "sites": [["Tl", "2a", 0, 0, 0], ["Tl", "4e", 0.1991, 0.0863, 0.7465], ["Ti", "2d", 0.5, 0, 0.5], ["Cl", "4e", 0.1613, 0.1493, 0.4654], ["Cl", "4e", 0.2987, 0.7411, 0.4359], ["Cl", "4e", 0.4044, 0.0567, 0.2739]], "relaxed_in": "r²SCAN+U+rVV10 (U = 1.4 eV on Ti)", "starting_structure": "a calculated one from the Alexandria database"}, "ground_state": {"method": "r²SCAN+U+rVV10", "program": "dft", "energy_above_hull_meV_per_atom": 9, "magnetic_order": "ferromagnetic", "kind_of_order_is_decided_in_this_method": false}, "notes_on_the_results": {"notes": ["They are fitted to E = −Σ J e·e over pairs of unit vectors, so a positive J favours parallel spins. There are 4 couplings, out to 8.1 Å, which take in those of longer bonds. Of the couplings, 1 is too small to tell from none, and taken as none. The fit misses the energies by 0.01 meV per spin, where those energies span 0.34 meV per spin.", "All of one atom's couplings add up to: Ti +0.38 meV.", "In the model this order is stable against every small turn, so no spiral, canting or other order lies lower.", "The magnons are from linear spin-wave theory without anisotropy. Their stiffness is the geometric mean of three principal values that run from 2.6 to 9.4 meV Å².", "The remaining notes are on the crystal's structure and ground state.", "The magnetic order is undecided, since the lowest states are too close to rank with confidence.", "The gap depends on the order: in r²SCAN+U+rVV10 and on the same k-points, another state, with opposed spins and no net moment, has a gap that is 0.08 eV wider."]}, "run_times": {"this_property": ["r²SCAN+U+rVV10 single point, 13 runs (spin-polarised): from 9 s to 47 s (both of those: 40 atoms, 12 k-points) on 16 vCPUs, summing to 5.8 min.", "UppASD, classical Heisenberg Monte Carlo temperature scan with the model's ground state and spin waves (2 spins and 10 couplings per cell, supercells of some thousands of spins): 18 s on 16 vCPUs (Intel Xeon).", "Together these used 98 vCPU-minutes."]}}